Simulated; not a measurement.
{"formula": "CePt", "space_group": "Cmcm", "property": "relaxed structure and ground state", "method": {"name": "SCAN", "program": "VASP 6.6.1", "in_general": "The crystal is relaxed with density functional theory in VASP, a plane-wave PAW code, using SCAN, a meta-GGA functional, with spin. DFT starts from a learned potential's guess (PET-MAD or PET-OMat) where that lies near the starting structure, and from the starting structure too where the guess goes far. A few collinear magnetic orders are tried wherever a moment survives, and the relaxation keeps the starting symmetry unless such an order lowers it. All this is at 0 K, for perfectly ordered crystals, without zero-point energy, spin–orbit coupling, a Hubbard U or long-range dispersion forces. VASP gives the energies, forces and stresses, and our own optimiser moves the atoms and the cell, with the stress corrected for the finite cutoff."}, "notes": ["Ce's 4f electrons are in the valence. Functionals often place such levels poorly, and we haven't tested SCAN on them."], "structure": {"cell": {"a": 3.838, "b": 11.133, "c": 4.334}, "sites": [["Ce", "4c", 0, 0.1357, 0.25], ["Pt", "4c", 0, 0.405, 0.25]], "relaxed_in": "SCAN", "starting_structure": "a measured one from the Crystallography Open Database", "before_relaxation": {"space_group": "Cmcm", "cell": {"a": 3.884, "b": 10.845, "c": 4.516}, "sites": [["Ce", "4c", 0, 0.1362, 0.25], ["Pt", "4c", 0, 0.414, 0.25]]}}, "values": {"volume_Å3_per_atom": 23.15, "density_g_per_cm3": 12.02, "formation_energy_eV_per_atom": -1.303, "band_gap_eV": 0.0, "magnetic_order": "antiferromagnetic", "net_spin_moment_μB_per_formula_unit": 0.0, "largest_atomic_spin_moment_μB": 0.66}, "measured": ["Measured at an unlisted temperature: a = 3.884 Å, b = 10.845 Å and c = 4.516 Å (Blanco et al., Journal of Magnetism and Magnetic Materials 108, 51, 1992; COD 1539783). The relaxed volume is 2.6% smaller. In the measured cell, the relaxed fractional coordinates put every atom within 0.10 Å of its measured place. One Pt atom's 2 nearest Pt in the measured crystal lie at a mean of 2.93 Å, and in the relaxed one the same atoms lie at a mean of 3.03 Å. Either the calculation or the measurement may be at fault, since published coordinates are often much less sure than the cell."], "notes_on_the_results": {"notes": ["Relaxed CePt: space group Cmcm, 4 atoms in the primitive cell, 23.15 Å³ per atom, 12.02 g/cm³", "Neighbours: Ce has 7 Pt (4 at 2.93, 1 at 3.00 and 2 at 3.21 Å) and 8 Ce (2 at 3.72, 2 at 3.84 and 4 at 3.85 Å). Pt has 7 Ce (4 at 2.93, 1 at 3.00 and 2 at 3.21 Å) and 2 Pt at 3.03 Å.", "Formation energy: −1.303 eV per atom, from fcc Ce (space group Fm-3m) and fcc Pt (space group Fm-3m, ferromagnetic in SCAN, unlike the real metal).", "Magnetism: antiferromagnetic, with no net moment. Spins are opposed in half of the Ce–Ce pairs at 3.72 Å and in all at 3.84 Å. The moments within atomic spheres, whose radii are about 0.4 of each atom's shortest bond and so grow with it, are Ce ±0.66 μB.", "This is the lowest state found from ten collinear starts. On the structure relaxed from parallel spins, rougher runs with fewer k-points give the states these energies in meV per Ce, by the share of Ce–Ce pairs that are opposed: this order (half at 3.74 Å, 2/3 at 3.84 Å and half at 5.36 Å), −16.2; all at 3.74 Å, 2/3 at 3.84 Å and all at 5.36 Å, −13.9; none at 3.74 Å, 2/3 at 3.84 Å and all at 5.36 Å, −10.2; parallel, 0. With each relaxed and with the full k-points, this state lies 18.1 meV per Ce below parallel spins. The list leaves out further states, from +2.7 up.", "Band gap (SCAN): none, so it is a metal. The density of states at the Fermi level, averaged over about 0.1 eV, is 1.40 per eV per atom."]}, "run_times": {"this_calculation": ["VASP, SCAN single point, 8 runs (light settings): from 2.0 min (4 atoms, 75 k-points, spin-polarised) to 15 min (8 atoms, 120 k-points, spin-polarised) on 4 vCPUs (AMD EPYC), summing to 63 min.", "VASP, SCAN single point, 6 runs (8 atoms, spin-polarised, light settings): from 8.4 min to 73 min (both of those: 120 k-points) on 16 vCPUs (AMD EPYC), summing to 2.2 h.", "VASP, SCAN single point (8 atoms, 648 k-points, spin-polarised): 79 min on 32 vCPUs (Intel Xeon).", "The learned potential PET-OMat, finite-difference Hessian to precondition DFT's relaxation, 5 runs: from 7 s to 10 s (both of those: 4 atoms) on 4 vCPUs (AMD EPYC), summing to 46 s.", "VASP, SCAN relaxation, 3 runs (4 atoms, spin-polarised): from 5.8 min (200 k-points, 3 steps) to 73 min (1,296 k-points, 4 steps) on 16 vCPUs (AMD EPYC), summing to 2.5 h.", "VASP, SCAN relaxation, 2 runs (8 atoms, spin-polarised, 4 steps): 33 min (5×5×5 k-mesh) and 2.2 h (648 k-points) on 32 vCPUs.", "VASP, SCAN single point with band energies (8 atoms, 648 k-points, bands at 364 k-points, spin-polarised): 79 min on 32 vCPUs (Intel Xeon).", "Together these used 250 vCPU-hours."]}}